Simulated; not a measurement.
{"material": "amorphous Si₂₈Sb₁₄Ge₁₂Se₄₆", "nominal_atomic_percent": {"Ge": 12.0, "Sb": 14.0, "Se": 46.0, "Si": 28.0}, "how_its_cells_were_made": "A learned potential (a NEP) cooled 6 melts of about 100 atoms (starting temperature 1200 K) at 0.7 K/ps, under 0.3 GPa, and another, PET-MAD, annealed them. VASP, in r²SCAN+rVV10 without spin, then relaxed each glass's atoms and volume at 0 K. The melts were cooled under a load, which was chosen to bring six trial glasses near their measured densities. So fast a quench leaves more disorder than a real glass has, and the composition may really crystallise or unmix.", "cell": "Number 6 of 6. One cell's values scatter about the glass's.", "atoms_in_the_cell": {"Ge": 12, "Sb": 14, "Se": 46, "Si": 28}, "structure": {"method": "A learned potential's quench, last relaxed in r²SCAN+rVV10 by our DFT code.", "cubic_cell_side_angstrom": 14.295, "positions_angstrom": {"Ge": [[8.6, 10.53, 10.62], [0.46, 12.28, 3.92], [12.42, 0.9, 2.96], [8.58, 2.27, 4.47], [0.92, 0.24, 1.21], [5.51, 11.57, 5.13], [10.01, 0.59, 3.42], [8.36, 8.15, 5.74], [7.34, 7.22, 12.08], [4.93, 4.96, 12.15], [0.87, 2.93, 7.38], [3.09, 0.09, 14.25]], "Sb": [[14.08, 1.94, 5.05], [7.33, 4.03, 2.94], [3.45, 4.17, 4.49], [12.64, 9.97, 10.45], [11.5, 11.71, 12.46], [0.45, 13.64, 6.25], [13.27, 4.69, 4.28], [3.49, 2.79, 7.05], [1.9, 2.11, 3.15], [13.91, 12.18, 14.08], [0.51, 9.43, 0.15], [10.26, 9.74, 14.15], [3.26, 14.22, 6.49], [12.55, 12.49, 2.37]], "Se": [[11.4, 12.59, 6.06], [0.22, 10.47, 5.55], [6.96, 6.09, 6.46], [1.7, 6.5, 7.17], [9.72, 10.4, 8.39], [6.37, 12.25, 13.31], [9.09, 11.29, 3.26], [5.58, 1.01, 3.58], [1.8, 8.35, 10.49], [8.51, 7.58, 3.29], [10.25, 6.57, 9.29], [3.19, 4.19, 10.77], [10.56, 8.02, 12.19], [6.0, 9.07, 5.26], [7.85, 6.51, 0.19], [4.74, 7.32, 12.83], [0.11, 1.3, 8.96], [6.46, 1.4, 12.73], [8.48, 2.96, 0.94], [3.17, 12.03, 0.74], [4.78, 7.0, 2.43], [6.34, 10.1, 1.5], [12.05, 6.39, 1.02], [7.95, 13.18, 6.29], [12.51, 7.89, 6.41], [0.27, 11.8, 10.36], [1.24, 7.47, 3.58], [9.83, 14.01, 9.34], [3.39, 10.81, 8.2], [12.04, 9.19, 3.17], [6.91, 4.97, 10.97], [12.95, 1.37, 12.17], [12.23, 2.58, 1.23], [6.04, 13.34, 9.36], [14.0, 6.28, 12.23], [9.7, 4.52, 4.21], [1.24, 3.56, 13.93], [8.0, 2.48, 6.75], [10.72, 4.37, 12.46], [2.71, 0.48, 11.88], [3.68, 11.37, 11.62], [3.49, 10.6, 4.02], [4.8, 4.18, 0.13], [6.48, 9.58, 9.78], [10.83, 3.1, 8.87], [9.66, 14.11, 13.92]], "Si": [[6.82, 11.79, 2.98], [12.41, 8.69, 0.96], [6.47, 8.46, 3.07], [9.72, 12.5, 7.63], [8.61, 0.72, 1.48], [5.64, 6.31, 0.45], [13.65, 4.89, 10.26], [1.99, 2.64, 11.97], [11.74, 6.29, 13.1], [13.76, 8.58, 4.59], [9.59, 12.96, 4.7], [8.09, 12.92, 10.39], [8.62, 4.65, 6.33], [0.01, 2.63, 10.81], [6.54, 13.94, 1.95], [2.69, 12.4, 2.96], [10.54, 5.02, 7.6], [12.56, 5.59, 6.58], [11.33, 4.81, 10.29], [5.05, 11.3, 9.75], [5.48, 14.2, 14.19], [0.08, 5.11, 8.0], [13.96, 1.88, 14.2], [2.18, 10.58, 10.12], [3.43, 0.16, 3.94], [1.34, 5.65, 5.01], [7.81, 13.86, 12.52], [0.03, 8.65, 11.92]]}}, "density": {"method": "The volume that VASP's r²SCAN+rVV10 gave after the learned potential's quench.", "known_error": "It was about 4% under the measured density in 32 chalcogenide glasses and films.", "g_per_cm3": 3.98}, "thermal_conductivity": {"method": "Calculated by the harmonic theory of Allen and Feldman, in r²SCAN+rVV10 without spin, by our plane-wave PAW DFT code. That relaxed the cell's atoms again at its volume, to 0.003 eV/Å, and found its force constants by perturbation theory, at 300 eV and Γ. They were interpolated to 4×4×4 wavevectors, with the long-ranged forces of the Born charges. A mode's diffusivity sums its couplings to the others by the heat flux, and we gave that sum's delta function a Gaussian's standard deviation of 0.48 meV, which is four spacings of the lower half of the modes. The modes have Bose–Einstein statistics, and the structure is frozen at every temperature. Anharmonicity, the long free paths of sound waves, any electrons' heat and a film's interfaces are left out.", "known_error": "It usually reads low, and it failed its check on changes. For about 35 chalcogenide glasses and films at room temperature, it gave a median of about 0.75 of the measured value, and 0.6 to 1.15 for eight in ten. Most bulk selenides read about 0.7, as did Ge₂Sb₂Te₅, the best-measured film, while one laboratory's films and two Te-rich glasses mostly read high. It followed the changes among bulk Ge–Ga–Se glasses, but among like tellurides it did worse than assuming none. Other temperatures are unchecked, and many such glasses soften or crystallise below 600 K.", "at_300_k_w_per_m_k": 0.137, "along_x_y_and_z_at_300_k_w_per_m_k": [0.122, 0.145, 0.143], "by_temperature_w_per_m_k": {"100 K": 0.119, "150 K": 0.128, "200 K": 0.133, "250 K": 0.135, "300 K": 0.137, "400 K": 0.138, "500 K": 0.139, "600 K": 0.14}}, "dielectric_response": {"method": "Perturbation theory in r²SCAN+rVV10 by our DFT code, on one shifted k-point, with the ions' part from the harmonic modes at Γ. One soft mode can dominate that part in a cell.", "known_error": "These weren't checked against measurements, and defect levels in a quenched cell's gap can inflate them. In 99 chalcogenide cells the electronic constant was a median 6% above that of a method in VASP, and the static one 9%. In this cell, the program warned that the k-points may be too few for this response.", "electronic_dielectric_constant": 8.21, "static_dielectric_constant": 11.4, "mean_born_charges_e": {"Ge": 1.25, "Sb": 0.39, "Se": -1.47, "Si": 1.68}}, "run_times": ["r²SCAN+rVV10 relaxation, perturbation theory with a field and Allen–Feldman sums in our DFT code (100 atoms): 1,066 s on 16 vCPUs (AMD EPYC)."]}